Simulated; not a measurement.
{"material": "amorphous Si₅₅Zn₃₄P₁₁ oxide", "family": "silicate glasses and oxynitrides", "design": {"base": "Si", "second": "Zn", "second_percent": 34, "third": "P", "third_percent": 11, "fourth": null, "fourth_percent": 0, "nitrogen": 0}, "nominal_atomic_percent": {"O": 63.17, "P": 4.05, "Si": 20.26, "Zn": 12.52}, "method": "One cell of this glass, which learned potentials quenched from the melt and DFT then relaxed. One cell's values scatter about the glass's. Springs kept the hot anions from pairing. So fast a quench leaves more disorder than a real glass has, and the composition may really crystallise or unmix. VASP then calculated the cells in r²SCAN+rVV10 at one k-point, without spin. A cell counts as relaxed if no force is over 0.15 eV/Å. A learned potential proposes how the ions follow a strain or a field, and directions in which it slides are pinned. That can leave one cell's modulus a fifth too high. The moduli are Voigt's averages, an upper bound. Neighbours are counted within 1.32 times the cation's usual distance to its three nearest anions, and their means are over the cations. The mean bond length averages each kind of bond's median. The formation energy is from the elements' crystals and molecules, whose runs had their own cutoff and k-meshes, with no correction. The electrons' responses are plain r²SCAN's. The spectrum is of independent electrons on a finer mesh, with the empty bands raised by HSE06's shift. Tauc's line is fitted where α is 30,000 to 200,000 per cm, and no gap is given where it ends well below the cells' lowest transitions. The index is at 633 nm, from ε∞ in a finite field, with that spectrum's dispersion.", "check_against_measurements": {"summary": "Against measurements on dense films and bulk glasses of oxides and oxynitrides, this method's mean error, and its root-mean-square error in a change, were: density 1% low and 5% (45 cases); Young's modulus 18% low and 21% (29 cases); index 1% high and 3% (34 cases); dielectric constant κ 3% low and 37% (76 cases); Tauc gap 13% low and 23% (31 cases, and 1 with no value). Over amorphous materials of all sorts, they were 1% high and 2% for 50 bond lengths, and 1% high and 13% for 53 coordination numbers. No formation energy or thermal conductivity was compared.", "properties": {"density": {"bar": "met", "least_change_taken_as_resolved": "12%"}, "Young's modulus": {"bar": "missed, with an error in a change of 21% (23% among films), against a bar of 11% and 64% for predicting no change", "least_change_taken_as_resolved": "26%"}, "refractive index": {"bar": "missed, with an error in a change of 4.1% among films, against a bar of 3.5% and 19% for predicting no change", "least_change_taken_as_resolved": "7%"}, "dielectric constant κ": {"bar": "missed, with an error in a change of 37% (45% among films), against a bar of 15% and 90% for predicting no change", "least_change_taken_as_resolved": "57%"}, "Tauc gap": {"bar": "missed, with an error in a change of 23%, against a bar of 9% and 39% for predicting no change", "least_change_taken_as_resolved": "26%"}, "mean bond length": {"bar": "missed, with an error in a change of 2.7% among films, against a bar of 2% and 22% for predicting no change", "least_change_taken_as_resolved": "4%"}, "mean coordination number": {"bar": "missed, with an error in a change of 13% (15% among films), against a bar of 10% and 69% for predicting no change", "least_change_taken_as_resolved": "17%"}}}, "atoms_in_the_cell": {"O": 62, "P": 4, "Si": 20, "Zn": 12}, "density_g_per_cm3": 2.848, "youngs_modulus_gpa": 52.97, "mean_coordination": 3.889, "mean_bond_length_angstrom": 1.707, "formation_energy_ev_per_atom": -2.537, "static_dielectric_constant": 4.956, "refractive_index": 1.536, "tauc_gap_ev": 5.233, "bulk_modulus_gpa": 36.389, "shear_modulus_gpa": 21.064, "electronic_dielectric_constant": 2.328, "hse06_gap_between_levels_at_gamma_ev": 5.471, "failures": [], "structure_from_the_learned_potential": {"cubic_cell_side_angstrom": 11.326, "positions_angstrom": {"O": [[8.505, 4.474, 0.405], [6.154, 9.946, 5.72], [9.892, 6.184, 1.645], [3.832, 9.819, 4.457], [9.605, 1.757, 5.135], [5.025, 1.245, 1.605], [6.313, 5.344, 10.563], [10.09, 10.479, 3.797], [10.573, 7.205, 8.005], [3.541, 6.956, 4.921], [5.739, 7.066, 6.651], [9.925, 2.828, 2.603], [10.466, 5.592, 10.577], [8.363, 6.876, 11.113], [11.297, 4.826, 4.281], [10.373, 9.164, 6.177], [2.219, 1.078, 0.594], [2.238, 1.927, 7.54], [7.71, 5.52, 7.66], [5.891, 8.282, 3.675], [8.622, 0.623, 7.502], [4.073, 2.639, 5.822], [2.674, 4.87, 3.932], [8.918, 9.605, 0.78], [8.397, 0.049, 10.181], [1.167, 9.651, 4.822], [6.77, 10.363, 8.321], [2.988, 3.234, 10.781], [4.372, 9.79, 1.407], [8.212, 7.934, 6.92], [6.49, 10.702, 0.482], [0.031, 0.875, 1.932], [8.878, 3.228, 7.059], [10.487, 8.094, 3.709], [1.27, 3.031, 2.813], [10.976, 1.63, 7.45], [3.151, 8.129, 8.246], [4.037, 6.424, 2.548], [8.353, 0.771, 1.566], [4.227, 10.207, 7.405], [8.093, 4.58, 4.613], [0.593, 3.953, 8.424], [9.376, 9.596, 8.531], [0.392, 3.033, 0.43], [1.016, 1.601, 9.703], [1.662, 7.031, 3.163], [7.879, 3.555, 9.367], [1.518, 3.042, 5.398], [2.129, 10.866, 2.742], [5.626, 4.853, 4.611], [6.733, 3.665, 2.682], [5.992, 10.838, 3.225], [5.869, 7.78, 0.188], [5.735, 0.938, 6.834], [0.855, 10.2, 0.379], [6.177, 3.435, 7.338], [6.546, 2.563, 4.899], [6.363, 2.848, 0.032], [2.496, 0.6, 5.181], [3.761, 10.016, 9.85], [1.851, 10.296, 8.319], [6.717, 7.494, 9.084]], "P": [[9.404, 5.779, 0.279], [3.213, 9.643, 8.48], [2.94, 6.379, 3.602], [6.776, 3.97, 4.159]], "Si": [[8.149, 10.943, 0.427], [10.885, 9.368, 4.677], [9.528, 1.756, 6.749], [5.454, 9.723, 4.278], [2.599, 1.997, 5.98], [8.338, 10.826, 8.646], [7.241, 4.028, 10.763], [1.332, 3.972, 4.116], [5.374, 11.017, 1.717], [5.603, 2.416, 6.231], [0.836, 2.408, 8.235], [1.326, 11.31, 1.425], [0.011, 2.527, 1.922], [9.705, 8.392, 7.437], [7.076, 7.003, 7.561], [5.767, 10.696, 7.094], [7.646, 3.928, 7.82], [6.813, 6.88, 10.58], [2.389, 10.569, 4.304], [1.692, 2.355, 11.026]], "Zn": [[5.683, 6.697, 4.69], [9.715, 9.092, 2.3], [11.002, 5.546, 8.708], [5.189, 9.433, 10.856], [1.131, 10.811, 9.978], [9.716, 3.642, 4.392], [11.135, 6.393, 3.13], [6.985, 2.081, 1.739], [4.474, 2.543, 0.281], [4.931, 7.965, 1.919], [9.562, 0.898, 3.277], [3.846, 7.43, 6.703]]}}, "structure_relaxed_by_dft": {"cubic_cell_side_angstrom": 11.281, "positions_angstrom": {"O": [[8.473, 4.424, 0.384], [6.174, 9.882, 5.694], [9.842, 6.117, 1.66], [3.852, 9.767, 4.413], [9.567, 1.719, 5.087], [4.992, 1.251, 1.62], [6.291, 5.29, 10.471], [10.086, 10.424, 3.761], [10.552, 7.169, 7.945], [3.516, 6.951, 4.933], [5.719, 7.011, 6.645], [9.841, 2.856, 2.571], [10.4, 5.592, 10.532], [8.296, 6.829, 11.124], [11.218, 4.804, 4.333], [10.347, 9.185, 6.182], [2.212, 1.115, 0.612], [2.27, 1.927, 7.532], [7.724, 5.507, 7.643], [5.909, 8.229, 3.636], [8.607, 0.621, 7.479], [4.061, 2.63, 5.769], [2.635, 4.864, 3.994], [8.851, 9.541, 0.798], [8.385, 0.069, 10.156], [1.188, 9.553, 4.792], [6.747, 10.329, 8.3], [2.983, 3.241, 10.7], [4.338, 9.751, 1.401], [8.191, 7.918, 6.878], [6.449, 10.672, 0.461], [0.016, 0.902, 1.921], [8.872, 3.222, 6.982], [10.38, 8.02, 3.758], [1.231, 3.069, 2.791], [10.962, 1.627, 7.391], [3.191, 8.12, 8.267], [3.986, 6.388, 2.566], [8.31, 0.764, 1.583], [4.218, 10.184, 7.351], [8.032, 4.607, 4.576], [0.613, 3.947, 8.405], [9.344, 9.548, 8.53], [0.369, 3.051, 0.406], [1.001, 1.591, 9.665], [1.627, 7.004, 3.195], [7.874, 3.498, 9.298], [1.486, 2.977, 5.379], [2.118, 10.849, 2.746], [5.567, 4.836, 4.568], [6.699, 3.707, 2.623], [6.013, 10.786, 3.197], [5.796, 7.723, 0.184], [5.749, 0.939, 6.763], [0.849, 10.179, 0.374], [6.174, 3.441, 7.262], [6.529, 2.565, 4.817], [6.344, 2.786, 11.276], [2.498, 0.552, 5.204], [3.764, 10.071, 9.793], [1.845, 10.26, 8.261], [6.715, 7.482, 9.057]], "P": [[9.349, 5.739, 0.292], [3.218, 9.638, 8.439], [2.906, 6.358, 3.633], [6.729, 3.987, 4.102]], "Si": [[8.109, 10.896, 0.434], [10.852, 9.315, 4.67], [9.508, 1.736, 6.7], [5.475, 9.668, 4.249], [2.601, 1.966, 5.961], [8.313, 10.787, 8.628], [7.22, 3.972, 10.687], [1.297, 3.953, 4.132], [5.347, 10.974, 1.71], [5.598, 2.414, 6.161], [0.852, 2.4, 8.198], [1.316, 0.006, 1.428], [11.256, 2.552, 1.898], [9.679, 8.373, 7.412], [7.067, 6.981, 7.536], [5.766, 10.654, 7.051], [7.646, 3.914, 7.76], [6.764, 6.836, 10.542], [2.399, 10.497, 4.293], [1.679, 2.375, 10.974]], "Zn": [[5.668, 6.681, 4.686], [9.612, 9.016, 2.334], [10.968, 5.532, 8.687], [5.149, 9.386, 10.796], [1.134, 10.776, 9.927], [9.636, 3.625, 4.382], [11.065, 6.35, 3.149], [6.949, 2.085, 1.74], [4.447, 2.5, 0.263], [4.874, 7.92, 1.917], [9.514, 0.878, 3.25], [3.817, 7.324, 6.739]]}}, "run_times": ["melt and quench on the learned potential PET-MAD-S 1.6 (with VASP's single points, to correct its pressure), 6 runs (98 to 100 atoms): 5,337 to 7,757 s each on 4 vCPUs (AMD EPYC).", "r²SCAN+rVV10 relaxation in VASP, 6 runs (98 to 100 atoms): 488 to 1,727 s each on 16 vCPUs (AMD EPYC, Intel Xeon).", "r²SCAN response to a field in VASP, 4 runs (98 to 100 atoms): 1,098 to 2,400 s each on 16 vCPUs (AMD EPYC, Intel Xeon).", "r²SCAN+rVV10 force constants in VASP, 4 runs (98 to 100 atoms): 1,006 to 1,727 s each on 16 vCPUs (AMD EPYC, Intel Xeon).", "r²SCAN+rVV10 elastic constants in VASP, 5 runs (98 to 100 atoms): 1,805 to 2,602 s each on 16 vCPUs (AMD EPYC, Intel Xeon).", "HSE06 levels in VASP, 4 runs (98 to 100 atoms): 129 to 220 s each on 16 vCPUs (AMD EPYC, Intel Xeon).", "r²SCAN optical spectrum in VASP, 4 runs (98 to 100 atoms): 521 to 713 s each on 16 vCPUs (AMD EPYC, Intel Xeon).", "r²SCAN response to a field in VASP (again, by damped steps, as the Born charges had missed their sum rule), 2 runs (98 to 100 atoms): 1,378 to 2,626 s each on 16 vCPUs (AMD EPYC, Intel Xeon).", "r²SCAN+rVV10 elastic constants in VASP, with no result: 2,185 s on 16 vCPUs (Intel Xeon)."]}